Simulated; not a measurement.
{"formula": "Ca3Ag2Zn2Sb4", "space_group": "P-3m1", "property": "Bader charges", "method": {"name": "r²SCAN+rVV10, with Bader's analysis of the density", "program": "our DFT code", "known_error": "In our tests on over 100 crystals, our DFT code's and VASP's mean charges of an element differed by 0.01 e in the median, and by about 0.3 e at most, in perchlorates, where our DFT code's match a calculation with all the electrons."}, "notes": ["Sites are numbered by element in the order of the structure's list, and are given only where an element's atoms differ by 0.05 e or more.", "A Bader charge is not an oxidation state: in a salt it's usually smaller, and in an alloy it also counts how the atoms share the space.", "Our own script averages the atoms' charges, and gives any maximum of the density on a bond between two like atoms of a non-metal or metalloid to those atoms.", "Electrons between the atoms, as in an electride, count as an atom's unless the density has a maximum there.", "The values leave out spin–orbit coupling."], "values": {"mean_charges_e": {"Ca": 1.43, "Ag": -0.45, "Zn": 0.36, "Sb": -1.03}, "charges_of_unlike_sites_e": {"Sb1": -1.06, "Sb2": -1.0}, "mean_basin_volumes_Å3": {"Ca": 14.8, "Ag": 24.0, "Zn": 18.6, "Sb": 37.5}}, "structure": {"cell": {"a": 4.604, "c": 15.233}, "sites": [["Ca", "1a", 0, 0, 0], ["Ca", "2c", 0, 0, 0.2659], ["Ag", "2d", "1/3", "2/3", 0.144], ["Zn", "2d", "1/3", "2/3", 0.5674], ["Sb", "2d", "1/3", "2/3", 0.3866], ["Sb", "2d", "1/3", "2/3", 0.8711]], "relaxed_in": "r²SCAN+rVV10", "starting_structure": "a calculated one, made by putting other elements into a structure from the Materials Project or the Crystallography Open Database and relaxing it with the learned potential PET-OMat"}, "ground_state": {"method": "r²SCAN+rVV10", "program": "our DFT code", "energy_above_hull_meV_per_atom": 29, "magnetic_order": "none"}, "run_times": {"this_property": ["Our DFT code, r²SCAN+rVV10 single point with Bader charges (11 atoms, 450 k-points): 18 s on 16 vCPUs (AMD EPYC)."]}}